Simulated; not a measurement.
{"formula": "MnSiO3", "space_group": "C2/c", "property": "relaxed structure and ground state", "method": {"name": "vdW-DF2", "program": "VASP 6.6.1", "in_general": "The crystal is relaxed with density functional theory in VASP, a plane-wave PAW code, using vdW-DF2, a nonlocal van der Waals functional, with spin. DFT starts from a learned potential's guess (PET-MAD or PET-OMat) where that lies near the starting structure, and from the starting structure too where the guess goes far. A few collinear magnetic orders are tried wherever a moment survives, and the relaxation keeps the starting symmetry unless such an order lowers it. All this is at 0 K, for perfectly ordered crystals, without zero-point energy, spin–orbit coupling or a Hubbard U. VASP gives the energies, forces and stresses, and our own optimiser moves the atoms and the cell, with the stress corrected for the finite cutoff.", "caveats": ["This functional's exchange is a GGA's, which makes a magnetic insulator's gap far too narrow, or closes it. In our test rev-vdW-DF2 gave NiCl₂ 1.0 eV, where HSE06 gave 4.2."]}, "notes": ["This functional's exchange is a GGA's, which makes a magnetic insulator's gap far too narrow, or closes it. In our test rev-vdW-DF2 gave NiCl₂ 1.0 eV, where HSE06 gave 4.2."], "structure": {"cell": {"a": 10.194, "b": 9.641, "c": 5.425, "beta": 110.59}, "sites": [["Mn", "4e", 0, 0.1172, 0.25], ["Mn", "4e", 0, 0.7588, 0.25], ["Si", "8f", 0.201, 0.4174, 0.2333], ["O", "8f", 0.1238, 0.2684, 0.1333], ["O", "8f", 0.1258, 0.088, 0.6525], ["O", "8f", 0.1497, 0.4779, 0.4718]], "relaxed_in": "vdW-DF2", "starting_structure": "a measured one from the Crystallography Open Database", "before_relaxation": {"space_group": "P2_1/c", "cell": {"a": 9.627, "b": 9.179, "c": 5.298, "beta": 103.29}, "sites": [["Mn", "4e", 0.2465, 0.0181, 0.4757], ["Mn", "4e", 0.249, 0.6507, 0.4809], ["Si", "4e", 0.0498, 0.1646, 0.805], ["Si", "4e", 0.4569, 0.1615, 0.2431], ["O", "4e", 0.1017, 0.2106, 0.1166], ["O", "4e", 0.1226, 0.659, 0.768], ["O", "4e", 0.1294, 0.0185, 0.7544], ["O", "4e", 0.3709, 0.6587, 0.1921], ["O", "4e", 0.3794, 0.0058, 0.2156], ["O", "4e", 0.3976, 0.2367, 0.4846]]}}, "values": {"volume_Å3_per_atom": 12.48, "density_g_per_cm3": 3.49, "formation_energy_eV_per_atom": -2.442, "band_gap_eV": 1.89, "least_direct_gap_eV": 1.89, "magnetic_order": "antiferromagnetic", "net_spin_moment_μB_per_formula_unit": 0.0, "largest_atomic_spin_moment_μB": 4.08}, "measured": ["The calculation began from the structure of COD 1544671 (Tokonami et al., Mineralogical Journal 9, 424, 1979)."], "notes_on_the_results": {"notes": ["Relaxed MnSiO₃: space group C2/c, 20 atoms in the primitive cell, 12.48 Å³ per atom, 3.49 g/cm³", "The crystal began in space group P2_1/c with 40 atoms in the primitive cell, and ended within 0.03 Å of this higher symmetry.", "Neighbours: Mn1 has 6 O (2 at 2.13, 2 at 2.16 and 2 at 2.51 Å) [MnO₆ octahedron, uneven bonds, angles 76 to 101°]. Mn2 has 4 O (2 at 2.03 and 2 at 2.14 Å) [MnO₄, with angles of 93, 98 and 165°]. Si has 4 O at 1.64 to 1.67 Å [SiO₄ tetrahedron, angles 106 to 115°]. O1 has 1 Si at 1.64 Å and 2 Mn at 2.03 and 2.16 Å. O2 has 1 Si at 1.65 Å and 3 Mn (1 at 2.13, 1 at 2.14 and 1 at 2.51 Å). O3 has 2 Si at 1.66 and 1.67 Å (142° apart). The shortest Mn–Mn distance is 2.96 Å, Si–Si 3.15 Å and Mn–Si 3.19 Å.", "DFT ends in this structure both from the starting structure and from a learned potential's guess.", "Formation energy: −2.442 eV per atom, from antiferromagnetic γ-Mn (space group I4/mmm, not its usual form), Si (space group Fd-3m) and O₂ molecules.", "Magnetism: antiferromagnetic, with no net moment. Spins are opposed in all of the Mn1–Mn2 pairs at 2.96 Å and in all at 3.46 Å. The moments within atomic spheres, whose radii are about 0.4 of each atom's shortest bond and so grow with it, are Mn2 ±3.91, Mn1 ±4.08 μB.", "This is the lowest state found from 23 collinear starts. On the structure relaxed from parallel spins, rougher runs with fewer k-points give the states these energies in meV per Mn, by the share of pairs that are opposed: this order (all of Mn1–Mn2 at 3.08 Å, none of Mn1–Mn1 at 3.41 Å, all of Mn2–Mn2 at 4.87 Å and none at 5.39 Å), −50; all of Mn1–Mn2 at 3.08 Å, none of Mn1–Mn1 at 3.41 Å, half of Mn2–Mn2 at 4.87 Å and none at 5.39 Å, −49; all of Mn1–Mn2 at 3.08 Å, none of Mn1–Mn1 at 3.41 Å, none of Mn2–Mn2 at 4.87 Å and none at 5.39 Å, −49; parallel, 0. With each relaxed and with the full k-points, this state lies 66 meV per Mn below parallel spins. The list leaves out further states, from −48 up.", "Band gap (vdW-DF2): 1.89 eV, direct. That is in the zone of the magnetic cell, which is twice as large as the crystal's primitive cell and folds its bands."]}, "run_times": {"this_calculation": ["The learned potential PET-OMat, first guess at the structure, which DFT may not use (40 atoms): 13 s on 4 vCPUs (Intel Xeon).", "VASP, vdW-DF2 single point, 30 runs (spin-polarised, light settings): from 2.2 min (40 atoms, 12 k-points) to 15 min (80 atoms, 6 k-points) on 32 vCPUs, summing to 2.7 h.", "The learned potential PET-OMat, finite-difference Hessian to precondition DFT's relaxation, 10 runs (40 atoms): 14 to 18 s each on 4 vCPUs (AMD EPYC), summing to 2.6 min.", "VASP, vdW-DF2 relaxation, 10 runs (40 atoms, spin-polarised): from 12 min (12 k-points, 3 steps) to 55 min (12 k-points, 9 steps) on 32 vCPUs, summing to 4.1 h.", "VASP, vdW-DF2 single point with band energies (40 atoms, 45 k-points, bands at 115 k-points, spin-polarised): 44 min on 32 vCPUs (AMD EPYC).", "Together these used 241 vCPU-hours."]}}